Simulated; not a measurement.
{"formula": "PuCu2Si2", "space_group": "I4/mmm", "property": "relaxed structure and formation energy", "method": {"name": "r²SCAN", "program": "dft", "known_error": "On compounds of Pa to Cm in our tests, with or without rVV10, it missed over 50 measured formation enthalpies by 0.07 to 0.08 eV per atom and 147 volumes by 2.2% on average."}, "notes": ["A learned potential took the relaxation's first steps, and DFT finished it. No distortion of lower symmetry was looked for, except any that an order of spins or orbitals brings, so the crystal may be unstable against one.", "The values with spin–orbit coupling rest on a further run, with no atom moved and the spins started along c. All the others leave it out. With Pa to Cm we haven't tested the coupling's effect on the formation energy against measurement, and it can differ much between functionals and between programs.", "The hull is built from a list of measured and predicted phases of these elements, in the same method. Most of those were relaxed by a learned potential and then loosely by DFT, which in a few left the potential's cell as it was.", "In our tests the cohesive energies of 22 transition metals missed by 0.4 eV per atom on average, and a compound carries its elements' errors in proportion.", "In our tests the cohesive energies of Th to Cm missed by up to 1 eV per atom.", "The density takes Pu's mass number as 244.", "The states at the Fermi level are averaged over about 0.1 eV.", "Our list of phases has no other structure of this formula, so none was compared.", "A partly filled 5f shell has several states in r²SCAN, and a calculation can end in one that is up to 0.1 eV per atom above the lowest, with another gap and another ranking of the magnetic orders. In our tests, r²SCAN's volumes for metals with moments on plutonium ran from 6% too small to 10% too large.", "The moments on plutonium are the spins alone, without the orbital moment, which opposes the spin and is usually as large or larger. The real moments on plutonium, and their order, may be quite different, and in many such metals they vanish. With five 5f electrons plutonium's real moment is about 1 μB at most, and with six it is zero, so a larger spin here doesn't mean a larger real moment.", "Plutonium has no stable isotope, so this crystal is radioactive.", "DFT can miss strong correlation in the 5f bands of plutonium, so the real states at the Fermi level may be quite different.", "r²SCAN can give a metal moments that are too large, or that the real one lacks, and can choose the wrong order."], "caution": "Some of these results are doubtful; see the notes after them.", "structure": {"cell": {"a": 4.011, "c": 9.839}, "sites": [["Pu", "2a", 0, 0, 0], ["Cu", "4d", 0, 0.5, 0.25], ["Si", "4e", 0, 0, 0.3804]], "relaxed_in": "r²SCAN", "before_relaxation": {"source": "a calculated one from the Materials Project", "space_group": "I4/mmm", "cell": {"a": 3.983, "c": 10.002}, "sites": [["Pu", "2a", 0, 0, 0], ["Cu", "4d", 0, 0.5, 0.25], ["Si", "4e", 0, 0, 0.3823]]}}, "values": {"formation_energy_eV_per_atom": -0.529, "energy_above_hull_meV_per_atom": 0, "cohesive_energy_eV_per_atom": 4.6, "band_gap_eV": 0.0, "states_at_fermi_level_per_eV_per_atom": 0.34, "unenhanced_sommerfeld_coefficient_mJ_per_K2_per_mol_of_atoms": 0.79, "density_g_per_cm3": 8.96, "volume_Å3_per_atom": 15.83, "magnetic_order": "antiferromagnetic", "kind_of_order_is_decided_in_this_method": true, "net_moment_μB_per_formula_unit": 0.0, "formation_energy_with_spin_orbit_eV_per_atom": -0.518, "band_gap_with_spin_orbit_eV": 0.0, "states_at_fermi_level_with_spin_orbit_per_eV_per_atom": 0.51, "dimensions_of_bonding": 3, "is_polar": false, "nearest_neighbours_Å": {"Si–Si": 2.35, "Cu–Si": 2.38, "Pu–Si": 3.07}, "neighbours": {"Pu": "8 Si at 3.07 Å and 8 Cu at 3.17 Å", "Cu": "4 Si at 2.38 Å, 4 Cu at 2.84 Å and 4 Pu at 3.17 Å", "Si": "1 Si at 2.35 Å, 4 Cu at 2.38 Å and 4 Pu at 3.07 Å"}, "lowest_mixture_of_other_formulas": [{"formula": "Pu2CuSi3", "space_group": "Fmmm", "share_of_atoms": 0.48, "formation_energy_eV_per_atom": -0.61, "structure_is_from": "Alexandria"}, {"formula": "Cu4Si", "space_group": "P2_13", "share_of_atoms": 0.4, "formation_energy_eV_per_atom": -0.081, "structure_is_from": "our own calculations"}, {"formula": "PuSi2", "space_group": "P6/mmm", "share_of_atoms": 0.12, "formation_energy_eV_per_atom": -0.61, "structure_is_from": "the Materials Project"}], "energy_above_that_mixture_meV_per_atom": -131}, "notes_on_the_results": {"notes": ["The formation energy is relative to distorted δ-Pu (not its usual form, antiferromagnetic in r²SCAN, unlike the real metal), fcc Cu and diamond Si.", "The relaxed crystal is itself among the listed phases, one from the Materials Project, and the Materials Project or the COD lists a sample in its space group.", "Spin–orbit coupling's change in the states at the Fermi level is so large that it may come from a sharp peak in the density of states, and is then unreliable."]}, "run_times": {"relaxation_and_ground_state": ["r²SCAN single point, 5 runs (spin-polarised): from 10 s (5 atoms, 128 k-points) to 70 s (10 atoms, 288 k-points, light settings) on 4 vCPUs (AMD EPYC), summing to 3.5 min.", "r²SCAN single point, 6 runs (spin-polarised): from 15 s (10 atoms, 288 k-points, light settings) to 10 min (20 atoms, 432 k-points) on 16 vCPUs (AMD EPYC), summing to 16 min.", "r²SCAN relaxation (5 atoms, 512 k-points, spin-polarised, 5 steps): 62 s on 4 vCPUs (AMD EPYC).", "r²SCAN relaxation, 2 runs (spin-polarised): 82 s (10 atoms, 240 k-points, 5 steps) and 5.3 min (20 atoms, 144 k-points, 6 steps) on 16 vCPUs (AMD EPYC).", "r²SCAN single point with band energies (20 atoms, 432 k-points, bands at 388 k-points, spin-polarised): 6.9 min on 16 vCPUs (AMD EPYC).", "r²SCAN single point with density of states (20 atoms, 75 k-points, 600-point k-mesh for the density of states, spin-polarised): 2.5 min on 16 vCPUs (AMD EPYC).", "r²SCAN+SOC single point with density of states (20 atoms, 75 k-points, 600-point k-mesh for the density of states): 35 min on 32 vCPUs (AMD EPYC).", "Together these used 27 vCPU-hours."]}}